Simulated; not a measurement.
{"formula": "CuTiTeO6", "space_group": "C2/c", "property": "magnetic ordering temperature, exchange couplings and magnons", "method": {"name": "r²SCAN+U (U = 3 eV on Cu and 1.4 eV on Ti) fit to collinear orders' energies, with a classical Monte Carlo", "program": "The DFT code and UppASD 6.0.2", "known_error": "Our tests had too few crystals with such spins to give its error."}, "notes": ["These values belong to the calculated collinear order, which may well not be the real one, and another order would have others.", "The couplings are from the energies of collinear orders, with the relaxed crystal held. 24 runs were made, in cells of up to 72 atoms. The k-meshes have 12 to 27 points.", "Without a U, this fit gave KCuF₃ five times its measured temperature, so with spins on Cu its temperatures may be far too high.", "The model leaves out anisotropy, which can hold a collinear order against a small gain.", "The Curie–Weiss temperature is much rougher than an ordering temperature, and can have the wrong sign where couplings compete.", "A coupling's neighbours are the number of such pairs that an atom of its first site has, on average.", "With the same couplings, quantum spins S would have mean-field and Curie–Weiss temperatures (S + 1)/S times as large as these classical ones.", "With a U the couplings and magnons may still be too strong. Classical spins order too low, which can hide that in the temperature.", "The values leave out spin–orbit coupling.", "The remaining notes are on the crystal's structure and ground state.", "In our tests on ten oxides and oxychlorides of divalent Cu, the gap in r²SCAN with a U missed measured ones by 0.4 eV on average, and was from 1.0 too narrow to 0.4 too wide.", "r²SCAN+U can choose the wrong magnetic order, or give one to a crystal that really has none.", "With a U, an order of the d orbitals can distort a crystal far more than it really does."], "caution": "Some of these results are doubtful; see the notes after them.", "values": {"neel_temperature_K": null, "mean_field_temperature_K": null, "curie_weiss_temperature_K": -14, "model_keeps_the_order": false, "magnon_bandwidth_meV": null, "mean_spins_with_what_they_induce_μB": {"Cu": 1.0}, "chief_couplings": [{"pair": "Cu–Cu", "distance_Å": 4.51, "neighbours": 2, "spins": "parallel", "J_meV": 0.01}, {"pair": "Cu–Cu", "distance_Å": 4.96, "neighbours": 1, "spins": "opposed", "J_meV": -0.07}, {"pair": "Cu–Cu", "distance_Å": 4.96, "neighbours": 1, "spins": "opposed", "J_meV": -0.06}, {"pair": "Cu–Cu", "distance_Å": 5.18, "neighbours": 1, "spins": "opposed", "J_meV": -0.15}, {"pair": "Cu–Cu", "distance_Å": 5.18, "neighbours": 1, "spins": "parallel", "J_meV": -0.13}, {"pair": "Cu–Cu", "distance_Å": 6.64, "neighbours": 2, "spins": "opposed", "J_meV": -1.61}, {"pair": "Cu–Cu", "distance_Å": 6.76, "neighbours": 2, "spins": "opposed", "J_meV": -0.01}, {"pair": "Cu–Cu", "distance_Å": 6.84, "neighbours": 2, "spins": "opposed", "J_meV": -0.13}, {"pair": "Cu–Cu", "distance_Å": 6.84, "neighbours": 2, "spins": "parallel", "J_meV": -0.02}, {"pair": "Cu–Cu", "distance_Å": 6.9, "neighbours": 2, "spins": "opposed", "J_meV": 0.11}, {"pair": "Cu–Cu", "distance_Å": 8.72, "neighbours": 1, "spins": "parallel", "J_meV": -0.02}]}, "structure": {"cell": {"a": 4.96, "b": 9.102, "c": 9.016, "beta": 91.07}, "sites": [["Cu", "4a", 0, 0, 0], ["Ti", "4e", 0, 0.3069, 0.25], ["Te", "4e", 0, 0.6331, 0.25], ["O", "8f", 0.1575, 0.4751, 0.3644], ["O", "8f", 0.1796, 0.1467, 0.3707], ["O", "8f", 0.1829, 0.2192, 0.8616]], "relaxed_in": "r²SCAN+U (U = 3 eV on Cu and 1.4 eV on Ti)", "starting_structure": "a calculated one from the Alexandria database"}, "ground_state": {"method": "r²SCAN+U", "program": "dft", "energy_above_hull_meV_per_atom": 67, "magnetic_order": "antiferromagnetic"}, "notes_on_the_results": {"notes": ["They are fitted to E = −Σ J e·e over pairs of unit vectors, so a positive J favours parallel spins. There are 16 couplings, out to 9.0 Å, which take in those of longer bonds. Of the couplings, 5 are too small to tell from none, and taken as none. The fit has no separate term for 3 bonds within that reach, the shortest at 6.90 Å, so their couplings are either missing or taken in by others. The fit misses the energies by 0.01 meV per spin, where those energies span 3.7 meV per spin. One of the orders lies 0.09 meV per spin below the calculated order.", "All of one atom's couplings add up to: Cu +3.37 meV. In such a sum each counts as positive where it favours this order. In the model, parallel spins lie 3.6 meV per spin above this order, with the structure held.", "Cooled in UppASD, the model ends in a spiral or canted state, 0.11 meV per spin below this order. That gain is 6.4% of the cooled state's energy. In that state the Cu–Cu pairs at 5.18 Å that are opposed in this order have a mean cosine of −0.17, and the Cu–Cu pairs at 6.90 Å that are opposed in this order have a mean cosine of +0.84.", "In a classical Monte Carlo (UppASD) the cooled state orders at 5.4 K, against 14 K in mean field. Since that state isn't the collinear order that was calculated, neither of its temperatures is given as a value.", "The remaining notes are on the crystal's structure and ground state.", "The crystal's relaxation began in space group P-31c with 18 atoms in the primitive cell, and didn't keep that symmetry.", "The crystal lies 67 meV per atom above another structure of this formula, one from our own calculations in space group Pc."]}, "run_times": {"this_property": ["r²SCAN+U single point, 24 runs (spin-polarised): from 12 s (36 atoms, 24 k-points) to 81 s (72 atoms, 18 k-points) on 16 vCPUs (AMD EPYC), summing to 17 min.", "UppASD, classical Heisenberg Monte Carlo temperature scan with the model's ground state (4 spins and 34 couplings per cell, supercells of some thousands of spins): 2.0 min on 16 vCPUs (AMD EPYC).", "Together these used 5.1 vCPU-hours."]}}